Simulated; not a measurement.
{"formula": "KCuPuBr5", "space_group": "C2/c", "property": "magnetic ground state among collinear orders", "method": {"name": "r²SCAN+rVV10", "program": "dft", "known_error": "On compounds of Ce, Yb and the actinides in our tests, it told rightly whether a magnet has a net moment or is an antiferromagnet in 29 of 41, and gave moments to 30 of 43 that have no magnetic order."}, "notes": ["The moments are spins alone, and a site's is that within a sphere whose radius is about 0.4 of its atom's shortest bond.", "The values with spin–orbit coupling rest on a further run, with no atom moved and the spins started along c. All the others leave it out. A small change in an actinide's spin doesn't show that the coupling matters little.", "r²SCAN binds monovalent Cu in halides too weakly against divalent Cu and the metal, by 0.3 to 0.5 eV for each Cu atom in our tests against measurement. So it makes the real CuCl, CuBr and CuI unstable, and halides with less Cu too stable.", "A partly filled 5f shell has several states in r²SCAN, and a calculation can end in one that is up to 0.1 eV per atom above the lowest, with another gap and another ranking of the magnetic orders.", "The moments on plutonium are the spins alone, without the orbital moment, which opposes the spin and is usually as large or larger. The real moments on plutonium, and their order, may be quite different, or they may vanish. With five 5f electrons plutonium's real moment is about 1 μB at most, and with six it is zero, so a larger spin here doesn't mean a larger real moment.", "r²SCAN puts the filled 5f levels of plutonium too high and the empty ones too low, so the real gap may be much wider than r²SCAN's, as it was by 1.5 to 2 eV in our tests of three dioxides."], "caution": "Some of these results are doubtful; see the notes after them.", "values": {"magnetic_order": "ferromagnetic", "kind_of_order_is_decided_in_this_method": false, "net_moment_μB_per_formula_unit": 5.0, "magnetisation_T": 0.22, "site_moments_μB": {"Cu": -0.04, "Pu": 4.84}, "with_spin_orbit": {"sizes_of_spin_moments_μB": {"Pu": 4.67}, "net_spin_moment_μB_per_formula_unit": 4.86}, "without_it_on_the_same_k_points": {"sizes_of_spin_moments_μB": {"Pu": 4.84}, "net_spin_moment_μB_per_formula_unit": 5.0}, "list_of_orders": [{"order": "parallel spins", "energy_meV_per_magnetic_atom": 0}, {"order": "spins opposed in none of the Pu–Pu pairs at 5.13 Å and half at 7.58 Å", "energy_meV_per_magnetic_atom": 0.3}, {"order": "spins opposed in none of the Pu–Pu pairs at 5.13 Å and all at 7.58 Å", "energy_meV_per_magnetic_atom": 0.4}, {"order": "spins opposed in half of the Pu–Pu pairs at 5.13 Å and none at 7.58 Å", "energy_meV_per_magnetic_atom": 2.2}, {"order": "spins opposed in all of the Pu–Pu pairs at 5.13 Å and all at 7.58 Å", "energy_meV_per_magnetic_atom": 5.2}]}, "structure": {"cell": {"a": 9.072, "b": 12.158, "c": 10.267, "beta": 112.16}, "sites": [["K", "4e", 0, 0.3714, 0.25], ["Cu", "4e", 0, 0.6883, 0.25], ["Pu", "4a", 0, 0, 0], ["Br", "4e", 0, 0.1051, 0.25], ["Br", "8f", 0.1326, 0.2056, 0.6267], ["Br", "8f", 0.1823, 0.4222, 0.9465]], "relaxed_in": "r²SCAN+rVV10", "starting_structure": "a calculated one from the Alexandria database"}, "ground_state": {"method": "r²SCAN+rVV10", "program": "dft", "energy_above_hull_meV_per_atom": 70}, "notes_on_the_results": {"notes": ["A run with spin–orbit coupling can settle in several states, so it was started both afresh and from the saved density of a run without the coupling. The start from the density gives the values with the coupling, since it ended 12 meV per Pu atom below the fresh start, which had a gap of 0.63 eV. These starts can't rule out a still lower state. Each run that read the density was on the DFT code, and its time includes a repeat of the run that saved it.", "By their coarse meshes of k-points, the list's energies can be several meV off.", "The magnetic order is undecided, since the lowest states are too close to rank with confidence. One of them has opposed spins and no net moment, and the values are for another.", "This is the lowest state found from seven collinear starts. The list's distances and energies, per Pu, are from rougher runs with fewer k-points, on the structure relaxed from parallel spins. With the full k-points, and relaxed only where that promised a gain, the best other state lies 0.4 meV per Pu higher. The gap depends on the order: in r²SCAN+rVV10 and on the same k-points, another state, with opposed spins and no net moment, has a gap that is 0.05 eV wider. The list leaves out further states, from +2.5 up."]}}